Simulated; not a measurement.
{"formula": "NbV6Mo12", "space_group": "P-1", "property": "electric field gradients and quadrupole couplings", "method": {"name": "r²SCAN", "program": "dft", "known_error": "In our tests on 74 crystals, 83 quadrupole couplings of various elements lay typically 10% from the measured ones, and within 25% four times in five, though small ones can be far off."}, "notes": ["The gradients are for atoms at rest. Vzz is the tensor's principal value of largest size. A coupling is the size of eQVzz/h, for the isotope's tabulated quadrupole moment Q (Stone, IAEA, INDC(NDS)-0833, 2021). A site's number counts its element's sites in the structure's order."], "caution": "Some of these results are doubtful; see the notes after them.", "structure": {"cell": {"a": 5.151, "b": 6.759, "c": 9.191, "alpha": 105.76, "beta": 104.93, "gamma": 102}, "sites": [["Nb", "1a", 0, 0, 0], ["V", "2i", 0.1069, 0.8442, 0.5249], ["V", "2i", 0.27, 0.1072, 0.3197], ["V", "2i", 0.425, 0.3733, 0.1066], ["Mo", "2i", 0.0533, 0.4203, 0.266], ["Mo", "2i", 0.1551, 0.2604, 0.7866], ["Mo", "2i", 0.2125, 0.6816, 0.0538], ["Mo", "2i", 0.3154, 0.5253, 0.5789], ["Mo", "2i", 0.3677, 0.9466, 0.8387], ["Mo", "2i", 0.4781, 0.7918, 0.3722]], "relaxed_in": "r²SCAN", "starting_structure": "a calculated one from the Alexandria database"}, "values": {"sites": {"Nb": {"Vzz_1e21_V_per_m2": -0.97, "asymmetry": 0.31, "Vzz_axis": "at 38° to its shortest bond (to Mo)", "isotope": "93Nb", "quadrupole_coupling_size_MHz": 7.52, "highest_NQR_line_MHz": 1.24}, "V1": {"Vzz_1e21_V_per_m2": -0.32, "asymmetry": 0.53, "isotope": "51V", "quadrupole_coupling_size_MHz": 0.403, "highest_NQR_line_MHz": 0.084}, "V2": {"Vzz_1e21_V_per_m2": -0.3, "asymmetry": 0.29, "isotope": "51V", "quadrupole_coupling_size_MHz": 0.378, "highest_NQR_line_MHz": 0.08}, "V3": {"Vzz_1e21_V_per_m2": null}, "Mo1": {"Vzz_1e21_V_per_m2": -0.72, "asymmetry": 0.22, "isotope": "95Mo", "quadrupole_coupling_size_MHz": 0.383, "highest_NQR_line_MHz": 0.114}, "Mo2": {"Vzz_1e21_V_per_m2": 0.76, "asymmetry": 0.35, "isotope": "95Mo", "quadrupole_coupling_size_MHz": 0.403, "highest_NQR_line_MHz": 0.118}, "Mo3": {"Vzz_1e21_V_per_m2": 1.41, "asymmetry": 0.62, "isotope": "95Mo", "quadrupole_coupling_size_MHz": 0.751, "highest_NQR_line_MHz": 0.211}, "Mo4": {"Vzz_1e21_V_per_m2": -0.78, "asymmetry": 0.15, "isotope": "95Mo", "quadrupole_coupling_size_MHz": 0.417, "highest_NQR_line_MHz": 0.125}, "Mo5": {"Vzz_1e21_V_per_m2": 1.21, "asymmetry": 0.74, "isotope": "95Mo", "quadrupole_coupling_size_MHz": 0.644, "highest_NQR_line_MHz": 0.178}, "Mo6": {"Vzz_1e21_V_per_m2": null}}}, "ground_state": {"method": "r²SCAN", "program": "dft", "energy_above_hull_meV_per_atom": 23, "magnetic_order": "none"}, "notes_on_the_results": {"notes": ["In 10²¹ V/m², Vzz comes out as −0.19 (asymmetry 1.00) at V3 and −0.49 (asymmetry 0.84) at Mo6. That isn't given as a value, since it changes much with the k-points.", "At Nb, a coarser mesh of k-points changes the gradient by 18%.", "By Löwdin's projections, Nb's d orbitals hold 4.42 electrons, and dxy + dx²−y² − (dxz + dyz)/2 − dz² is +0.01, with z along the axis of Vzz. These counts move charge from anions to cations, so they compare only between sites with like neighbours, and to about 0.03 electron. A positive imbalance makes Vzz more positive, but uneven p orbitals, which aren't counted, often outweigh it.", "At V1, V2, Mo1, Mo2, Mo3, Mo4 and Mo5, a coarser mesh of k-points may change the gradient by up to a quarter, or by 0.04 × 10²¹ V/m² where it is small.", "Where the asymmetry is near 1, Vzz's sign and axis say little."]}, "run_times": {"this_property": ["r²SCAN single point with electric field gradients, 2 runs (19 atoms): 48 s (350 k-points) and 1.9 min (792 k-points) on 16 vCPUs (Intel Xeon).", "r²SCAN single point (19 atoms, 350 k-points): 81 s on 16 vCPUs (Intel Xeon).", "Together these used 65 vCPU-minutes."]}}